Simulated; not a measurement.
{"material": "amorphous SiO₂/largely crystalline HfO₂ with an oxide layer of 50% Al and 50% W", "family": "dipole layers between amorphous silica and largely crystalline hafnia", "design": {"dopant": "Al", "codopant": "W", "share": 50}, "added_cations_1e14_per_cm2": {"Al": 3.63, "W": 3.63}, "method": "Learned potentials made this structure. NEP89 quenched the two films, and PET-MAD relaxed them, and then, with every mass set to 25 u, melted the middle of the stack at 5000 K, held it at 3200 K for 4.5 ps, cooled it to 1400 K in 9 ps and then to 100 K, and relaxed it. r²SCAN at 500 eV (PAW, Γ point, dipole correction) then relaxed it for up to 12 steps, towards 0.12 eV/Å. Atoms tagged 0 stayed where the potentials put them, and those tagged 2 moved as one body. The undoped stacks' and crystalline oxides' values were calculated beforehand in the DFT code, with the same PAW files. A threshold shift is the vacuum step of a blank, which is the same stack with a layer of HfO₂, less this stack's.", "check_against_measurements": "This method missed its check: for six elements, differences between mean shifts were 0.32 V off, where 0.25 was allowed and predicting no change gives 0.44. That supports a large change's direction, and not its size. The other quantities are unchecked. Measured with Al alone, in other stacks: +40 mV for each 10¹⁴/cm² (Suarez-Segovia et al., IEEE Electron Device Letters), and +0.12 V for 0.56 nm of its oxide (Zheng et al., IEEE Transactions on Electron Devices, 2022). No measured shift was compared for W.", "limits": "There is no silicon channel, gate metal or fixed charge, and the layer was put at the interface by hand. The potentials have no explicit long-range electrostatics. PET-MAD's energies favour large dipoles more than r²SCAN's do, so it probably exaggerates differences between layers. The slab's free faces can set its gap. The melt's height is fixed by an assumed volume for each oxide, which the added thickness mostly repeats.", "note": "This is one small glass. Its step scatters from glass to glass by 0.6 to 1.2 V, depending on the layer, so only the mean of many is a prediction. A state's shares are as the DFT code divides it among the atoms, and another division would give other shares.", "zero_of_the_shifts": "The blank only adds HfO₂ to HfO₂, which should shift nothing, yet its vacuum step lies 0.26 ± 0.05 V from that of the stack with no layer, for an unknown cause. So the zero of these shifts is unsure by about that much, and those from the blank were mostly more negative than the measured ones.", "threshold_shift_of_all_cells_V": {"mean": 0.095, "standard_error": 0.073, "cells": 124, "mean_from_the_stack_with_no_layer": 0.362}, "r2SCAN": {"vacuum_step_hafnia_less_silica_eV": -1.519, "slab_gap_eV": 3.127, "highest_filled_state_shares": {"O": 0.96, "Si": 0.03, "Hf": 0.0, "W": 0.0, "Al": 0.01}, "lowest_empty_state_shares": {"O": 0.36, "Si": 0.0, "Hf": 0.02, "W": 0.58, "Al": 0.03}, "threshold_shift_V": -0.306, "largest_force_left_eV_per_angstrom": 0.103, "dopants": {"Al": {"effective_coordination_number": 4.11, "oxygen_bond_angstrom": 1.771, "share_of_its_oxygens_on_Si": 0.25, "share_of_its_oxygens_on_Hf": 0.12}, "W": {"effective_coordination_number": 4.21, "oxygen_bond_angstrom": 1.804, "share_of_its_oxygens_on_Si": 0.11, "share_of_its_oxygens_on_Hf": 0.39}}, "Si_O_Si_bridges": 45, "oxygens_on_one_Si": 6, "O_O_bonds": 0}, "structure_from_the_learned_potentials": {"cell_angstrom": [10.5, 10.5, 30.0], "elements": "O Si O O O O O O Si Si O O O Si O O O Si O O Si O O O Si Si O Si Si Si Si O O O O O O Si Si O Si O Si O O O O O Si Si O O O Si O O O Si O O Si O Si O O Si Si O O O O O Hf O O O Hf O O O O O O O O O Hf O Hf O O O O O O O Hf O O O O O Hf O Hf O O O Hf O Hf Hf Hf O O O Hf O Hf Hf O O O Hf Hf O Hf O Hf O O Hf O O O Hf O Hf Hf Hf O Hf O O O O O O O W W O W O O Al O Al O O O O O O W O Al Al O O", "tags": "11000011000111110101000110110001100010001001010111000100100101010110100021211122221122221212212211122111121222221212111121122122212211111212211111111111111111111111111111", "positions_angstrom": [[0.889, 2.958, 13.1], [0.789, 1.107, 9.546], [7.84, 9.416, 5.888], [8.157, 5.403, 7.677], [1.144, 0.239, 6.135], [3.814, 4.537, 5.875], [7.163, 8.366, 10.062], [6.61, 0.76, 10.0], [5.002, 1.686, 6.41], [2.759, 5.348, 6.838], [5.724, 2.92, 5.665], [4.624, 1.308, 12.198], [4.978, 9.006, 10.499], [4.422, 0.006, 13.104], [8.913, 4.197, 12.242], [6.252, 7.393, 12.357], [7.448, 3.324, 9.186], [9.849, 5.277, 11.364], [1.737, 1.59, 8.257], [3.164, 9.634, 12.584], [8.158, 5.497, 6.05], [0.932, 2.723, 5.937], [3.029, 6.828, 6.256], [9.202, 5.205, 9.92], [9.705, 8.257, 11.928], [9.995, 9.21, 8.94], [9.756, 8.57, 10.361], [1.24, 3.206, 11.575], [6.322, 9.556, 6.454], [4.019, 7.942, 6.872], [8.679, 4.283, 8.728], [5.397, 6.123, 10.208], [9.574, 6.65, 12.122], [1.177, 5.092, 6.737], [6.14, 9.698, 8.072], [0.122, 8.522, 5.892], [1.017, 0.464, 13.221], [4.744, 5.787, 8.734], [5.435, 4.437, 6.119], [9.903, 0.354, 8.99], [5.878, 7.606, 10.792], [5.652, 0.36, 5.794], [0.051, 3.935, 6.515], [4.42, 3.862, 12.809], [9.838, 3.474, 7.909], [5.233, 3.011, 10.362], [8.956, 8.503, 7.928], [1.529, 0.064, 10.609], [1.606, 9.975, 12.157], [6.221, 2.234, 9.337], [4.578, 7.365, 8.309], [5.369, 8.294, 6.04], [9.338, 4.465, 5.561], [6.944, 8.542, 13.333], [8.583, 6.984, 5.65], [2.973, 9.179, 6.782], [0.346, 2.375, 10.467], [1.333, 9.26, 6.739], [5.412, 1.902, 7.956], [2.751, 2.89, 11.113], [9.041, 8.372, 6.306], [5.838, 9.764, 13.312], [1.845, 1.586, 6.637], [8.417, 8.925, 12.672], [5.596, 4.886, 7.681], [4.264, 2.785, 11.641], [6.249, 9.695, 9.657], [3.397, 1.702, 6.228], [0.71, 8.629, 12.386], [3.217, 5.222, 8.421], [0.969, 8.95, 8.295], [6.674, 5.241, 5.42], [6.492, 7.791, 24.153], [1.426, 9.455, 20.587], [10.449, 6.052, 24.527], [1.432, 6.096, 20.581], [8.021, 9.557, 19.345], [9.552, 4.378, 18.966], [2.391, 9.548, 24.574], [5.196, 9.54, 24.523], [2.709, 4.293, 22.75], [10.49, 4.304, 22.563], [4.103, 5.999, 20.823], [6.592, 9.551, 20.789], [2.391, 6.043, 24.568], [7.965, 0.794, 22.762], [6.491, 0.791, 24.15], [7.637, 9.545, 24.58], [0.38, 4.296, 20.421], [10.496, 0.795, 22.566], [1.695, 0.788, 18.901], [10.441, 2.556, 24.517], [2.715, 0.793, 22.759], [5.167, 5.83, 14.868], [5.246, 7.785, 22.565], [7.968, 7.798, 22.769], [2.94, 9.575, 19.191], [7.04, 0.846, 19.056], [7.084, 4.283, 18.902], [5.238, 4.29, 22.557], [2.385, 2.547, 24.569], [6.655, 2.621, 20.708], [5.594, 0.85, 20.497], [9.352, 9.576, 20.965], [2.844, 2.415, 19.228], [10.498, 7.809, 22.574], [1.388, 2.502, 20.683], [7.962, 4.299, 22.757], [3.829, 6.042, 23.04], [7.632, 2.545, 24.568], [9.08, 6.048, 23.053], [1.241, 4.297, 24.147], [2.907, 6.1, 19.075], [5.244, 0.787, 22.562], [4.098, 7.853, 18.977], [5.194, 6.036, 24.519], [5.498, 7.797, 20.46], [1.221, 1.423, 15.696], [0.294, 7.772, 20.534], [8.13, 6.044, 19.207], [5.19, 2.543, 24.516], [9.357, 6.106, 20.887], [3.38, 6.193, 16.916], [1.247, 7.798, 24.157], [1.242, 0.797, 24.151], [6.681, 6.034, 20.681], [3.831, 9.544, 23.045], [7.637, 6.041, 24.578], [9.075, 2.548, 23.043], [8.276, 5.619, 14.724], [10.447, 9.556, 24.538], [3.826, 2.544, 23.039], [4.12, 2.687, 20.79], [9.478, 7.945, 19.025], [8.711, 2.07, 17.184], [8.189, 2.6, 19.159], [9.569, 0.506, 18.846], [6.487, 4.292, 24.145], [0.278, 0.736, 20.438], [9.084, 9.548, 23.057], [2.716, 7.796, 22.762], [5.591, 4.335, 20.407], [9.388, 2.458, 20.817], [4.081, 9.493, 20.932], [3.365, 2.151, 17.128], [6.616, 6.151, 17.008], [4.202, 0.717, 19.082], [3.958, 0.646, 14.611], [2.973, 9.851, 16.976], [9.264, 0.374, 16.704], [4.95, 5.382, 16.675], [9.598, 3.088, 14.809], [8.419, 4.053, 13.977], [1.966, 4.251, 18.93], [0.869, 4.791, 11.324], [7.837, 6.92, 15.907], [0.114, 9.581, 16.871], [5.203, 4.17, 14.263], [6.986, 7.817, 19.003], [7.92, 9.808, 17.08], [6.791, 3.34, 14.066], [9.32, 6.913, 16.784], [9.373, 0.632, 14.932], [4.584, 4.737, 18.568], [2.871, 0.854, 16.072], [1.478, 7.68, 18.526], [10.482, 7.964, 17.534], [0.258, 1.679, 14.161], [7.183, 8.081, 14.833], [4.891, 3.692, 15.975]]}, "structure_after_r2SCAN": {"cell_angstrom": [10.5, 10.5, 30.0], "elements": "O Si O O O O O O Si Si O O O Si O O O Si O O Si O O O Si Si O Si Si Si Si O O O O O O Si Si O Si O Si O O O O O Si Si O O O Si O O O Si O O Si O Si O O Si Si O O O O O Hf O O O Hf O O O O O O O O O Hf O Hf O O O O O O O Hf O O O O O Hf O Hf O O O Hf O Hf Hf Hf O O O Hf O Hf Hf O O O Hf Hf O Hf O Hf O O Hf O O O Hf O Hf Hf Hf O Hf O O O O O O O W W O W O O Al O Al O O O O O O W O Al Al O O", "tags": "11000011000111110101000110110001100010001001010111000100100101010110100021211122221122221212212211122111121222221212111121122122212211111212211111111111111111111111111111", "positions_angstrom": [[0.94, 2.966, 13.077], [0.802, 1.097, 9.548], [7.84, 9.416, 5.888], [8.157, 5.403, 7.677], [1.144, 0.239, 6.135], [3.814, 4.537, 5.875], [7.192, 8.37, 10.042], [6.637, 0.758, 9.988], [5.002, 1.686, 6.41], [2.759, 5.348, 6.838], [5.724, 2.92, 5.665], [4.616, 1.236, 12.098], [5.005, 8.996, 10.502], [4.462, -0.004, 13.09], [8.974, 4.209, 12.283], [6.321, 7.397, 12.341], [7.448, 3.324, 9.186], [9.868, 5.282, 11.364], [1.737, 1.59, 8.257], [3.206, 9.6, 12.606], [8.158, 5.497, 6.05], [0.932, 2.723, 5.937], [3.029, 6.828, 6.256], [9.189, 5.195, 9.935], [9.749, 8.264, 11.919], [9.995, 9.21, 8.94], [9.791, 8.553, 10.353], [1.276, 3.224, 11.549], [6.322, 9.556, 6.454], [4.019, 7.942, 6.872], [8.679, 4.283, 8.728], [5.414, 6.129, 10.203], [9.611, 6.659, 12.121], [1.177, 5.092, 6.737], [6.14, 9.698, 8.072], [0.122, 8.522, 5.892], [1.103, 0.472, 13.232], [4.744, 5.787, 8.734], [5.435, 4.437, 6.119], [9.903, 0.354, 8.99], [5.917, 7.605, 10.782], [5.652, 0.36, 5.794], [0.051, 3.935, 6.515], [4.489, 3.729, 12.906], [9.838, 3.474, 7.909], [5.26, 3.016, 10.374], [8.956, 8.503, 7.928], [1.558, 0.063, 10.609], [1.661, 9.972, 12.16], [6.228, 2.232, 9.336], [4.578, 7.365, 8.309], [5.369, 8.294, 6.04], [9.338, 4.465, 5.561], [7.003, 8.557, 13.308], [8.583, 6.984, 5.65], [2.973, 9.179, 6.782], [0.377, 2.373, 10.464], [1.333, 9.26, 6.739], [5.412, 1.902, 7.956], [2.796, 2.942, 11.108], [9.041, 8.372, 6.306], [5.887, 9.767, 13.292], [1.845, 1.586, 6.637], [8.465, 8.957, 12.642], [5.596, 4.886, 7.681], [4.298, 2.756, 11.651], [6.264, 9.695, 9.654], [3.397, 1.702, 6.228], [0.747, 8.637, 12.382], [3.217, 5.222, 8.421], [0.969, 8.95, 8.295], [6.674, 5.241, 5.42], [6.702, 7.949, 24.176], [1.628, 9.596, 20.592], [10.658, 6.21, 24.55], [1.638, 6.242, 20.621], [8.209, 9.702, 19.383], [9.734, 4.532, 19.006], [2.6, 9.706, 24.597], [5.405, 9.698, 24.546], [2.919, 4.451, 22.773], [10.699, 4.462, 22.586], [4.306, 6.147, 20.842], [6.788, 9.7, 20.82], [2.601, 6.201, 24.591], [8.175, 0.952, 22.785], [6.701, 0.949, 24.173], [7.847, 9.703, 24.602], [0.583, 4.44, 20.443], [10.706, 0.953, 22.589], [1.884, 0.951, 18.925], [10.651, 2.714, 24.54], [2.924, 0.951, 22.782], [5.219, 5.801, 14.842], [5.456, 7.943, 22.588], [8.177, 7.956, 22.792], [3.141, 9.735, 19.211], [7.237, 0.994, 19.101], [7.262, 4.451, 18.905], [5.448, 4.448, 22.58], [2.595, 2.705, 24.592], [6.86, 2.785, 20.724], [5.783, 1.005, 20.515], [9.557, 9.726, 20.986], [3.038, 2.576, 19.239], [10.707, 7.967, 22.597], [1.602, 2.651, 20.71], [8.171, 4.457, 22.78], [4.039, 6.2, 23.063], [7.842, 2.703, 24.591], [9.289, 6.206, 23.076], [1.451, 4.455, 24.169], [3.087, 6.234, 19.096], [5.454, 0.945, 22.585], [4.267, 8.0, 19.015], [5.404, 6.194, 24.542], [5.685, 7.948, 20.483], [1.335, 1.488, 15.694], [0.492, 7.917, 20.55], [8.32, 6.196, 19.261], [5.4, 2.701, 24.538], [9.561, 6.266, 20.915], [3.547, 6.314, 16.942], [1.457, 7.956, 24.18], [1.452, 0.955, 24.174], [6.879, 6.18, 20.723], [4.04, 9.702, 23.068], [7.847, 6.199, 24.6], [9.284, 2.706, 23.066], [8.382, 5.643, 14.794], [10.657, 9.714, 24.56], [4.035, 2.702, 23.062], [4.32, 2.834, 20.806], [9.658, 8.084, 19.048], [8.872, 2.184, 17.21], [8.369, 2.762, 19.177], [9.769, 0.624, 18.854], [6.697, 4.45, 24.168], [0.474, 0.887, 20.452], [9.293, 9.706, 23.08], [2.925, 7.954, 22.784], [5.779, 4.487, 20.419], [9.592, 2.599, 20.822], [4.29, 9.669, 20.947], [3.499, 2.235, 17.098], [6.718, 6.313, 16.988], [4.396, 0.873, 19.084], [4.056, 0.701, 14.582], [3.108, 9.953, 17.007], [9.414, 0.479, 16.738], [5.099, 5.484, 16.668], [9.723, 3.14, 14.839], [8.515, 4.081, 14.03], [2.122, 4.395, 18.949], [0.889, 4.803, 11.295], [7.986, 7.018, 15.912], [0.266, 9.69, 16.898], [5.305, 4.102, 14.332], [7.165, 7.959, 19.036], [8.066, 9.924, 17.121], [6.908, 3.325, 14.091], [9.452, 7.046, 16.804], [9.481, 0.691, 14.953], [4.736, 4.836, 18.588], [2.992, 0.929, 16.065], [1.633, 7.776, 18.538], [10.644, 8.073, 17.549], [0.357, 1.701, 14.166], [7.277, 8.108, 14.804], [5.121, 3.739, 16.079]]}, "run_times": ["melt and quench of 2 cells with the learned potential PET-MAD, 64 runs (170 atoms): 2,884 to 5,459 s each on 4 vCPUs (AMD EPYC).", "r²SCAN relaxation, 127 runs (170 atoms): 126 to 1,342 s each on 16 vCPUs (AMD EPYC, Intel Xeon).", "HSE06 single point, 4 runs (170 atoms): 478 to 1,537 s each on 16 vCPUs (AMD EPYC, Intel Xeon)."]}